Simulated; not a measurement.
{"film": "CoSi", "face": "CoSi(100)", "precursor": "Co2(CO)8", "co_reactants": ["SiH3Cl"], "about": "A calculated cycle of thermal atomic layer deposition (ALD), in growth on one face of the film itself, so it says nothing of nucleation on another material. Its values are calculated, and use a measurement only where they say so. The precursor and the process may never have been tried, and volatility wasn't calculated. * marks an adsorbed species, (g) a gas and (s) a solid. Formulas show which atoms are joined, and no multiple bonds.", "caveat": "In rev-vdW-DF2's tests of this slab with Cl, CO and an adatom, a finer k-mesh than the energies' moved an energy of adsorption by up to 0.008 eV (0.5%), a wider cell (where the site was the same) by 0.005 eV (0.3%), and more held layers by 0.01 eV (0.7%), where the percentages are of those energies' mean size. The clean slab has no moment in rev-vdW-DF2, but r²SCAN+rVV10 has a magnetic state that is 20 meV an atom lower, which isn't used.", "series": ["Thermal ALD on CoSi(100) with SiH3Cl, in which the metal's precursor changes", "Thermal ALD on CoSi(100) from Co2(CO)8, in which the co-reactant changes", "Thermal ALD from Co2(CO)8 and SiH3Cl, in which the film or its face changes"], "conditions": "Co2(CO)8 at 10 Pa for 2 s, then SiH3Cl at 100 Pa for 10 s, each followed by 5 s in vacuum. Single Co(CO)4 units are in equilibrium with larger molecules, which are taken to land as such units with no barrier.", "method": {"slab": "The slab was cut from the crystal at rev-vdW-DF2's lattice (a = 4.419 Å), and is 7.5 Å thick, with its lowest 50% of atoms held and Co and Si outermost. In rev-vdW-DF2 it had the lowest surface energy, by only 1 to 3%, of 29 endings of 6 low-index faces that aren't polar, each in its smallest cell, at chemical potentials midway between those of the film's equilibria with its two neighbouring solids.", "dft": "Plane-wave PAW DFT in our DFT code. Each adsorbed fragment and each step was calculated alone on a slab about 11 to 14 Å wide. Learned potentials proposed poses and paths, and rev-vdW-DF2 gave the structures and the adsorbates' harmonic vibrations. r²SCAN+rVV10, optB88-vdW and RPBE are single points on those. optB88-vdW is close kin to rev-vdW-DF2, so their agreement shows little. RPBE has no dispersion, and can leave a molecule unbound on those structures, which acts as a false barrier to its landing, so its kinetics means little for bulky precursors. r²SCAN+rVV10 would make this slab a magnet, so for states with a moment it ran without spin, and rev-vdW-DF2's change with spin was added. ", "network": "The steps were listed by rule: the loss of each ligand, the scissions of small fragments, chosen transfers of H and of ligands, and the ways to volatile products. A step outside that list may be faster. A metal complex or silane that any of our cycles doses is taken only in the pose in which it lands, even where a step makes it on the face. Some have a form that is lower by 0.2 to about 2 eV, so such a step can be far too slow. No step here joins C* to C2*, which can matter. ", "rates": "Harmonic transition-state theory, on the adsorbates' own modes less a saddle's lowest, with those under 50 cm⁻¹ raised to that, and ideal gases with their full entropy. There's no tunnelling, and equivalent paths count once. Diffusion and a molecule's landing in its adsorbed state are assumed to have no barrier. An atom joins or leaves a solid, with no barrier, as a bare adatom. On a flat face a lone one usually lies well above the solid, so the last ligand may leave more easily at a real step or island. A metal atom can also do so with one of the face's O, as at a kink, and in a further run with one halogen. Either can give etching, which may or may not be real. Where DFT's layers of a compound film's own elements, or of Al or Zn, gather into islands, atoms also pass straight between those and the solids, which can speed etching as well as growth, though a step's values are a lone adatom's. Other atoms first have to leave theirs.", "simulation": "Our own mean-field rate equations, with 15 sites a nm² and nothing fitted to measurements, ran from the clean face for up to 100 cycles. Residues can go on building up for thousands, so even a growth that isn't marked as still changing may later fall, or stop. By-products never return, one with a metal, Si or B but no C or H leaves no faster than its vapour pressure in that functional allows (where it isn't also a reactant, and the calculated solids and 100 Pa of O2 can make it up; RPBE's is often many powers of ten above the others', and can give false etching), and the face keeps its structure. In a cycle, residues stay on top and block the face, and a solid that their chemical potentials favour is only noted. The precursor was also run by itself, on the steps that all its cycles on this face share, and once more with its metal's carbides, nitrides, oxides and phosphides free to grow and one atomic layer of the film within reach. Any carbon of its own can also become graphite, with no barrier, in a third such run, and in no other. In those three its own O, and its N except on a nitride, are crowded as its other fragments are. No other solid has a surface of its own, so the model can miss the growth of an oxide that ends a real window. The cycles ended sooner only where they repeated exactly, or were very slow to integrate. Any others are marked as still changing if their deposit varied by over 5% plus 0.005 atoms a nm² in the last 30, unless they swing. A swing's mean can depend on the time steps. The metal and each calculated compound of the film's two elements can grow, with no barrier to nucleation or to mixing, though a bare metal atom reaches a compound only through its pure solid, and one atomic layer of the earlier film can react in each cycle, or in the whole of a reactant's run by itself. Many windows rest on that depth. Si or B that nothing takes up stays adsorbed, so its dose limits itself by assumption. Bare foreign adatoms that are under 1e-20 a site name no solid, unless the face also holds islands of them, or bare carbon chains.", "crowding": "A fragment's binding weakens as in DFT's layers of it, or of one with the same two or more atoms other than H, and steeply beyond the densest, which a small cell can make too sharp for a large ligand. Any other, and NH3, is raised by the layer's spreading pressure times its van der Waals footprint, and if it's volatile by at most its binding. Any attraction in DFT's layers is left out, unless single atoms gather into islands. A gas with a calculated vapour pressure counts as volatile above 1e-4 Pa, a sharp switch that can itself start or stop the growth. Only this cycle's own layers lend their curves, so another cycle on this face may crowd the same fragment differently. A molecule that may lie on top of the layer takes almost no room, so one that evaporates slowly can pile up past a layer. A metal complex's saddle is raised as its reactants are, and any other by the mean of its two sides. There are no hydrogen bonds between unlike species, so NH3 and H2O are hindered too much. In 5678 of our rev-vdW-DF2 calculations of a fragment or a saddle in a layer of another, made after this rule was chosen, the mean rise was 0.52 eV, and 0.80 eV by this rule, whose mean error was 0.50 eV (77% of the rises' mean size). 40% of those layers were of O, CO, Cl or F, and 75% on pure metals. A full layer can jam, since a step's products need their whole size in it, which can give a false lack of growth. Growth can be very sensitive to those sizes: making one residue 7% smaller cut one cycle's a hundredfold, and giving fragments that differ only in H their own sizes, in place of one, moved some onsets by over 200 K, in several functionals alike. The model also assumes that H crowds only H, that bare metal atoms crowd only each other, that a co-reactant's own O, N, halogen, Si, B, Al or Zn species crowd only each other (but for O beside a halide or oxide precursor), and that all the rest crowd each other. In DFT's layers those groups do crowd each other. The assumption stands in for a real layer's defects and for reactions on top of it, so the groups' amounts can add up to more than a real face holds. One further run has a single group."}, "checks_against_measurements": ["This model missed our pass mark against published processes (70% of each outcome right, and temperatures within 50 K, better than guessing their median and 75% in order). So did an earlier version, whose cases guided its changes. It ran at its own doses, on flat faces, and is fitted to no case, but wasn't built blind to any. Growth counted, self-limited or not, at any temperature that the paper tried, unless one foreign solid stayed favoured. The figures are rev-vdW-DF2's. Its new cases are too few for a pass. Of 6 processes that grew the metal, it grew it in 3, but all of those are just old cases with one more dose. In 6 that grew an oxide or a nitride, it grew no metal, but nothing else either. For 7 precursors, its temperatures of decomposition were a mean 219 K from the published ones (42% of the absolute temperature; +162 K with its sign), or 120 K (23%; +40 K) if their carbon can become graphite, against 85 K for guessing their median. Many of the published ones are only upper bounds, and one is disputed. On the old cases, which are no test of the changes, it grew the metal in 19 of the 24 that did (RPBE in 4, and rev-vdW-DF2 in 2 if every adsorbate crowds every other), and wrongly in 3 of the 11 that didn't. It was off by 78 K (16%; +58 K) in 18 lowest reported temperatures of growth, against 47 K for guessing, and by 267 K (50%; +255 K) in 8 of decomposition, or 126 K (24%; +37 K) with graphite, against 86 K. Temperatures outside 50 to 650 °C count as those ends, and without graphite 9 of the 15 precursors didn't decompose below 650 °C. Most of the processes that grew the metal burn the ligands of Ru, Rh or Ir, and none confirms the model's growth from a chloride, or of a silicide or an aluminide.", "Against the tabulated enthalpies of 26 whole reactions of 12 precursors (halides, carbonyls and RuO₄), for each molecule of precursor, the mean absolute error was 1.57 eV (47% of the mean size) in rev-vdW-DF2, 1.59 (47%) in r²SCAN+rVV10, 1.94 (57%) in optB88-vdW and 1.76 (52%) in RPBE. Every one was too far uphill in every method, so the methods' spread doesn't show this error. VASP repeated three of them in all but RPBE, and was a further 0.05 to 0.36 eV uphill (2% to 13% of the error). In rev-vdW-DF2, 93 differences between them of over 0.3 eV (5.1 on average) were 15% off, and 95% had the right sign. So rev-vdW-DF2 missed our pass mark (0.5 eV and 15%). For 3 that burn two precursors' ligands, the mean absolute error was 5.53 eV (8.9% of the mean size) in rev-vdW-DF2, 4.46 (7.1%) in r²SCAN+rVV10, 5.67 (9.1%) in optB88-vdW and 4.88 (7.8%) in RPBE. So rev-vdW-DF2 missed our pass mark (the same).", "Against 15 barriers of small molecules on Ru, Rh, Ir and NiAl, derived from measurements (three are those of functionals that match molecular beams, one of them RPBE), the mean absolute error was 0.41 eV (46% of the mean size) in rev-vdW-DF2, 0.50 (55%) in r²SCAN+rVV10, 0.35 (39%) in optB88-vdW and 0.16 (18%) in RPBE. On average rev-vdW-DF2 put the 7 from the gas 0.56 eV (77%) too low, the 5 splittings on the surface 0.29 eV (31%) too low and the 3 recombinations 0.28 eV (22%) too high. In rev-vdW-DF2, 29 differences between them of over 0.2 eV (0.87 on average) were 58% off, and 86% had the right sign. So rev-vdW-DF2 missed our pass mark (0.2 eV and 25%, with differences under 50% off and 85% right in sign). RPBE met it. Trends between faces are barely tested. No measured case had a halogen, a precursor or a large ligand, or was on Mo or a silicide.", "Against 9 binding energies of H, O and small molecules on Ru, Rh and Ir, derived from measurements, the mean absolute error was 0.33 eV (29% of the mean size) in rev-vdW-DF2, 0.49 (43%) in r²SCAN+rVV10, 0.33 (29%) in optB88-vdW and 0.29 (25%) in RPBE. In rev-vdW-DF2, all of them were too strong. RPBE's error is mostly that of NH₃ and two alkanes, which it binds too weakly or not at all. In rev-vdW-DF2, 7 differences between them of over 0.2 eV (0.61 on average) were 25% off, and 100% had the right sign. So rev-vdW-DF2 missed our pass mark (0.2 eV and 25%, with differences under 50% off and 85% right in sign). Trends between faces are barely tested. No measured case had a halogen, a precursor or a large ligand, or was on Mo or a compound."], "this_network": {"fragments": 57, "steps": {"with a saddle": 77, "with no saddle on their lowest proposed path": 5, "with an estimated top": 1, "dropped, since a fragment of theirs falls apart by itself": 1}, "layers": 16}, "how_steps_are_given": "Each functional's list is the reaction energy and the barrier (electronic, in eV), and log10 of the rate constant per second at 200, 300 and 400 °C. All are for the bare face, and count from reactants that lie apart, so crowding changes them. A rate is the constant times each reactant's coverage, and a landing's is for one site at its dose's pressure. The bonds and the prefactor are rev-vdW-DF2's, and the prefactor goes with the electronic barrier at 300 °C. The lists of fastest steps rank only scissions, chosen transfers and desorption, and not additions or most other reverse steps, which may be faster.", "cycle": {"simulation": "rev-vdW-DF2's at 100 °C", "outcome": "self-limited growth, off the film's composition", "its last cycle's balance for each Co atom, to two figures, without traces but with side reactions, which an endless supply of gas can make huge": "0.44 Co2(CO)8(g) + 0.12 Co(CO)4(g) → Co(s) + 4 CO(g)", "route": "One closed route along that cycle's net flows, for one unit of Co. Others run beside it, so its net reaction needn't be the balance. On balance this route takes up no SiH3Cl.", "net": {"reaction": "1/2 Co2(CO)8(g) → Co(s) + 4 CO(g)", "electronic energy, and free energy at 200, 300 and 400 °C with each gas at 1 bar, in eV": {"rev-vdW-DF2": [3.22, 0.56, 0.05, -0.44], "r²SCAN+rVV10": [3.19, 0.53, 0.03, -0.47], "optB88-vdW": [3.13, 0.47, -0.04, -0.53], "RPBE": [2.66, 0.0, -0.51, -1.01]}, "agreement": "The functionals disagree on the sign at 300 °C, where they differ by up to 0.56 eV, or 356% of its mean size.", "by_other_methods": {"about": "Enthalpy at 298 K, partly from measurement. The gases and the solid's free atoms are in each method, in Gaussians, with rev-vdW-DF2's vibrations. The atoms condense by their elements' measured enthalpies of sublimation (CRC Handbook, 2000), and a compound forms from its elements in rev-vdW-DF2. It has no spin–orbit coupling, whose lowering of a heavy atom would put deposition further downhill. No rate or simulation uses it. Against the tabulated enthalpies of 12 reductions of gaseous halides and oxides by H₂, the mean absolute error was 0.46 eV (20% of the mean size) in ωB97M-V, 0.55 (23%) in ωB97M(2) and 0.35 (15%) in CCSD(T). So ωB97M-V missed our pass mark (0.5 eV and 15%). On the 26 reactions by which the slabs' methods were checked, the mean absolute error was 0.72 eV (21% of the mean size) in ωB97M-V, 0.85 (25%) in ωB97M(2) and 0.32 (9.4%) in CCSD(T). On the 3 that burn ligands, the mean absolute error was 1.68 eV (2.7% of the mean size) in ωB97M-V, 1.68 (2.7%) in ωB97M(2) and 0.32 (2.1%) in CCSD(T) (on the 1 that gave a value). No scored case had Rh or Ir. The double hybrid ωB97M(2) can break down on Ni and Co complexes: it gives 4.0 eV for Ni(CO)4 → Ni + 4 CO, over twice CCSD(T)'s 1.9. No scored case had Co.", "enthalpy_at_25_°C_eV": {"ωB97M-V": 0.33, "ωB97M(2)": 4.22}}}, "doses": [{"dose": "Co2(CO)8", "sum": "1/2 Co2(CO)8(g) → Co(CO)2* + 2 CO(g)", "steps": [{"step": "Co2(CO)8(g) → 2 Co(CO)2* + 4 CO*", "times": "1/2", "note": "No minimum was found for Co(CO)4*, whose pieces stand for it.", "rev-vdW-DF2": [-8.36, 0.0, 3.6, 2.5, 0.4], "r²SCAN+rVV10": [-9.05, 0.0, 2.9, 0.5, -1.3], "optB88-vdW": [-8.26, 0.0, 3.5, 2.0, -0.1], "RPBE": [-6.57, 0.0, -2.9, -4.4, -5.5]}, {"step": "CO* → CO(g)", "times": "2", "rev-vdW-DF2": [2.08, 2.08, -5.6, -1.9, 0.6], "r²SCAN+rVV10": [2.26, 2.26, -7.5, -3.5, -0.7], "optB88-vdW": [2.04, 2.04, -5.2, -1.6, 0.9], "RPBE": [1.72, 1.72, -1.7, 1.3, 3.4], "log10_prefactor": 16.4}]}, {"dose": "SiH3Cl", "sum": "Co(CO)2* → Co(s) + 2 CO(g)", "steps": [{"step": "Co(CO)2* → Co(CO)* + CO*", "note": "Its lowest proposed path had no saddle. Any further barrier is the height of a pose on that path over the lowest one.", "rev-vdW-DF2": [0.09, 9.2, 10.0, 10.6], "r²SCAN+rVV10": [0.05, 9.4, 10.2, 10.8], "optB88-vdW": [0.11, 9.5, 10.3, 10.8], "RPBE": [0.04, 0.32, 9.9, 10.6, 11.1], "log10_prefactor": 13.4}, {"step": "Co(CO)* → Co* + CO*", "note": "Its lowest proposed path had no saddle. Any further barrier is the height of a pose on that path over the lowest one.", "rev-vdW-DF2": [0.09, 7.7, 8.4, 9.0], "r²SCAN+rVV10": [0.12, 0.37, 8.2, 8.9, 9.3], "optB88-vdW": [0.06, 0.39, 7.9, 8.6, 9.1], "RPBE": [-0.01, 0.46, 7.2, 8.1, 8.7], "log10_prefactor": 12.1}, {"step": "CO* → CO(g)", "times": "2", "values": "as above"}, {"step": "Co* → Co(s)", "note": "r²SCAN+rVV10's energy is left out, since the adatom's borrowed change with spin wouldn't cancel against the solid's own. That functional's simulation still uses it.", "reaction_energy_eV": {"rev-vdW-DF2": -1.12, "optB88-vdW": -1.08, "RPBE": -0.96}}]}]}, "competing_reactions": {"fastest_steps_of_each_reactant_and_ligand": {"SiH3Cl*": [{"step": "SiH3Cl* → SiH2Cl* + H*, with no saddle by assumption", "note": "Many starts of SiH3Cl* fell apart as they relaxed on the learned potential PET-MAD, so the simulation lets it split and rejoin with no saddle, beside any path that has one. DFT didn't test that.", "reaction_energy_eV": {"rev-vdW-DF2": -0.18, "r²SCAN+rVV10": -0.25, "optB88-vdW": -0.03, "RPBE": -0.08}}, {"step": "SiH3Cl* → SiH2Cl* + H*", "rev-vdW-DF2": [-0.18, 10.3, 10.8, 11.2], "r²SCAN+rVV10": [-0.25, 9.9, 10.5, 11.0], "optB88-vdW": [-0.03, 0.37, 10.0, 10.6, 11.0], "RPBE": [-0.08, 10.2, 10.8, 11.2], "bonds_at_the_saddle": "Si–H 2.68 Å", "log10_prefactor": 13.9}, {"step": "SiH3Cl* → SiH3* + Cl*", "rev-vdW-DF2": [-0.06, 0.4, 8.7, 9.4, 9.9], "r²SCAN+rVV10": [-0.15, 0.44, 8.2, 9.1, 9.6], "optB88-vdW": [0.04, 8.8, 9.6, 10.0], "RPBE": [-0.04, 8.8, 9.6, 10.1], "bonds_at_the_saddle": "Si–Cl 2.86 Å", "log10_prefactor": 12.9}, {"step": "SiH3Cl* → SiH3Cl(g)", "rev-vdW-DF2": [1.57, 1.57, 0.5, 3.3, 5.2], "r²SCAN+rVV10": [1.78, 1.78, -1.8, 1.4, 3.6], "optB88-vdW": [1.49, 1.49, 1.3, 3.9, 5.7], "RPBE": [0.74, 0.74, 9.3, 10.6, 11.4], "log10_prefactor": 17.0}], "CO*": [{"step": "CO* → CO(g)", "values": "as above"}, {"step": "CO* → C* + O*", "rev-vdW-DF2": [1.45, 2.74, -16.5, -11.6, -8.1], "r²SCAN+rVV10": [1.52, 2.84, -17.6, -12.5, -8.9], "optB88-vdW": [1.36, 2.79, -17.1, -12.0, -8.5], "RPBE": [2.04, 3.03, -19.7, -14.2, -10.3], "bonds_at_the_saddle": "C–O 1.86 Å", "log10_prefactor": 12.5}]}, "the_precursor_alone": {"about": "One dose and purge of the precursor on the clean face at 400 °C, in rev-vdW-DF2's simulation.", "gases_given_off_less_taken_up_per_nm2": {"CO(g)": 620000, "Co(CO)4(g)": -160000, "Co2(CO)8(g)": -81}, "left_on_each_nm2": {"Co*": 0.12}, "one_of_its_routes": "Co(CO)4(g) → Co(s) + 4 CO(g)", "steps": [{"step": "Co(CO)4(g) → Co(CO)2* + 2 CO*", "note": "No minimum was found for Co(CO)4*, whose pieces stand for it.", "rev-vdW-DF2": [-5.04, 0.0, 2.8, 3.7, 3.7], "r²SCAN+rVV10": [-5.26, 0.0, 3.7, 3.7, 3.7], "optB88-vdW": [-4.95, 0.0, 3.1, 3.7, 3.7], "RPBE": [-3.74, 0.0, 3.8, 3.7, 3.7]}, {"step": "Co(CO)2* → Co(CO)* + CO*", "values": "as above"}, {"step": "Co(CO)* → Co* + CO*", "values": "as above"}, {"step": "CO* → CO(g)", "times": "4", "values": "as above"}, {"step": "Co* → Co(s)", "values": "as above"}]}, "by_thermodynamics": {"about": "Each reactant's most favourable overall reaction by itself or with the film, whatever its rate, among the calculated solids and this network's gases, by rev-vdW-DF2's free energy at 300 °C.", "Co2(CO)8": {"reaction": "5 CoSi(s) + Co(CO)4(g) → 3 Co2Si(s) + 2 SiO2(s) + 4 C(s)", "electronic energy, and free energy at 200, 300 and 400 °C with each gas at 1 bar, in eV": {"rev-vdW-DF2": [-10.47, -8.65, -8.3, -7.95], "r²SCAN+rVV10": [-11.63, -9.82, -9.47, -9.12], "optB88-vdW": [-11.16, -9.34, -8.99, -8.64], "RPBE": [-7.82, -6.01, -5.66, -5.31]}, "agreement": "The functionals agree on the sign at 300 °C, where they differ by up to 3.81 eV, or 47% of its mean size."}, "SiH3Cl": {"reaction": "3/4 CoSi(s) + SiH3Cl(g) → 3/4 CoSi2(s) + 1/4 SiCl4(g) + 3/2 H2(g)", "electronic energy, and free energy at 200, 300 and 400 °C with each gas at 1 bar, in eV": {"rev-vdW-DF2": [-0.33, -0.67, -0.73, -0.79], "r²SCAN+rVV10": [-0.69, -0.75, -0.82], "optB88-vdW": [-0.27, -0.6, -0.66, -0.72], "RPBE": [-0.12, -0.45, -0.51, -0.57]}}}, "decomposition_in_the_gas": {"method": "Single points in Gaussian bases in our DFT code, on PBE0-D3(BJ) structures, for the single steps that a search with the learned potential OrbMol-v2 found likeliest. Saddles have transition-state theory's rates, and bonds that break without one a ceiling, from rejoining at every collision. The rates are for 10 Pa of the vapour in 100 Pa of N2, and are forward ones alone, so less is lost where the products rejoin. Surfaces, chains and routes of several steps aren't counted, and can be far faster. Against 5 measured rates of silanes' and aluminium alkyls' eliminations at high pressure, the rates were off by a mean factor of 18.1 in ωB97M-V, 19.8 in PBE0-D3(BJ) and 86.0 in r²SCAN-D4. As free-energy barriers, in ωB97M-V, 8 differences between them of over 0.2 eV (0.68 on average) were 29% off, and 100% had the right sign. So ωB97M-V missed our pass mark (tenfold, with differences under 50% off and 85% right in sign). No transition metal's rate was checked, nor the slowing at low pressure. These rates aren't in the simulation.", "Co2(CO)8": {"fastest_at_400_°C": "Co(CO)4 → Co(CO)3 + CO", "doubts": ["Some of these results are doubtful; see the notes after them."], "log10 of a ceiling on the calculated channels' forward rate per second at 200, 300 and 400 °C": {"ωB97M-V": [3.9, 5.0, 5.7], "PBE0-D3(BJ)": [2.6, 4.2, 5.1], "r²SCAN-D4": [4.0, 2.8, 4.0], "ωB97M(2)": [-4.2, -0.1, 2.8], "CCSD(T)": [4.8, 3.4, 4.5]}, "note": "The rate also counts the bridged molecule's own channels, which fade as it splits, so it can fall with temperature.", "notes_on_the_results": {"doubts": ["ωB97M-V's energy of Co(CO)4 → Co(CO)3 + CO is 36 kJ/mol below CCSD(T)'s 147 (both electronic), so the main value is unsure.", "Either side may be wrong."]}}, "SiH3Cl": {"fastest_at_400_°C": "SiH3Cl → SiHCl + H2", "log10 of the calculated channels' forward rate per second at 200, 300 and 400 °C": {"ωB97M-V": [-16.1, -11.2, -7.7], "PBE0-D3(BJ)": [-14.9, -10.2, -6.9], "r²SCAN-D4": [-14.4, -9.8, -6.6], "ωB97M(2)": [-17.2, -12.1, -8.5], "CCSD(T)": [-16.5, -11.5, -8.0]}}}}, "simulated_growth": {"about": "Simulated every 25 °C. Growth is the metal's atoms a nm² in the last cycle, and counts from 0.15. It's unlimited, as in chemical vapour deposition, if it's over 30 or if a dose of the precursor by itself still deposits over a quarter as much after 200 to 1,900 s of it, on the shared steps, which lack any traps or routes that this cycle's add. That deposit may then still be changing, by tenfold or more. What one reactant deposits otherwise is named at about that share, and etching is a net loss of the metal. Such rates assume an endless supply of gas. Self-limited growth needn't be saturated, since the cycle may clear the residues that stop a reactant by itself. A window is where growth is self-limited, the metal's share of the deposit is within 9 at.% of the film's, the precursor doesn't go on depositing with its residues, and no foreign solid is named. One is named only if it's favoured at the end of every dose (in unlimited growth, of the precursor's), among the elements and the incomplete set of compounds, nearly all binary, that were calculated. The face also has to hold over one atom a nm² of each of its foreign elements, even if only in whole ligands, so a solid may be favoured within a window too. Of several, the one that gains most for each of its atoms is named, though another may be more stable. All four functionals put every checked deposition from a halide, a carbonyl or RuO4 too far uphill, by about half of its enthalpy's mean size, so a lack of growth, or etching, may be false even where they agree.", "doubt": "Any metal from the precursor by itself grows at this compound face's rates, though it would soon cover the face, so such growth may be false. The precursor's carbon has no sink in the model's main runs, so any that stays shuts the face, and limits the growth by assumption. A lack of deposition by the precursor alone, or a window's upper end, is therefore no sign that it's stable. In the other limit, if its carbon can also become graphite with no barrier, which may be too easy, the precursor alone first goes on depositing at 125 °C in rev-vdW-DF2. Only bare C atoms and chains become graphite, so any other fragments can jam the face, and delay that by over 100 K. CoCl2 leaves as fast as its vapour pressure in the model allows at 275 °C in r²SCAN+rVV10. That rate is an upper bound, and the pressure can be several powers of ten off, so any etching, onset or end of growth there is unsure.", "rev-vdW-DF2": {"outcomes": {"50 to 75 °C": "no growth of CoSi", "100 °C": "self-limited growth, off the film's composition", "125 °C": "unlimited growth, off the film's composition, with solid SiO2 favoured", "150 °C": "unlimited growth, off the film's composition, with solid C favoured", "175 °C": "unlimited growth, off the film's composition, with solid SiC favoured", "200 to 650 °C": "unlimited growth, off the film's composition, with solid C favoured"}, "°C": [100, 150, 200, 250, 300, 350, 400], "Co in a cycle": [0.89, 7.5, 150, 4300, 160000, 160000], "Si in a cycle": [0, 0.025, 15, 300, 8600, 320000, 310000], "Co from the precursor alone, with no sink for its carbon": [0, 7.5, 150, 4300, 160000, 160000], "Co from the precursor alone, if its residues can form solids, and its carbon graphite, with no barrier": [0, 7.5, 150, 4300, 160000, 160000], "C left in broken ligands by its first dose": [0, 0, 0, 0, 0, 0, 0], "at_75_°C_where_the_cycles_give_no_growth": {"most_limiting_step": "Co(CO)2* → Co(CO)* + CO*, in the dose and purge of SiH3Cl. Its barrier on the bare face is 0.38 eV. Made ten times faster both ways, it raises the growth a few cycles later from 0.0001 to 0.06, the most of 12 tried that pile up no residue. Over the last 20 of 200 more cycles the mean growth is 0.06 with that haste, and 0.0001 without."}}, "r²SCAN+rVV10": {"°C": [100, 150, 200, 250, 300, 350, 400], "Co in a cycle": [0, 160000, 160000], "Si in a cycle": [0, 0, 320000, 310000], "Co from the precursor alone, with no sink for its carbon": [0, 160000, 160000], "Co from the precursor alone, if its residues can form solids, and its carbon graphite, with no barrier": [0, 160000, 160000], "C left in broken ligands by its first dose": [0, 0, 0, 0, 0, 0, 0], "at_100_°C_where_the_cycles_give_no_growth": {"most_limiting_step": "Co(CO)2* → Co(CO)* + CO*, in the dose and purge of SiH3Cl. Its barrier on the bare face is 0.36 eV. Made ten times faster both ways, it raises the growth a few cycles later from 0.00057 to 0.61, the most of 9 tried that pile up no residue. Over the last 20 of 200 more cycles the mean growth is 0.61 with that haste, and 0.00057 without."}}, "optB88-vdW": {"outcomes": {"50 to 75 °C": "no growth of CoSi", "100 °C": "self-limited growth, off the film's composition", "125 °C": "unlimited growth, off the film's composition, with solid SiO2 favoured", "150 °C": "unlimited growth, off the film's composition, with solid C favoured", "175 °C": "unlimited growth, off the film's composition, with solid SiC favoured", "200 to 650 °C": "unlimited growth, off the film's composition, with solid C favoured"}, "°C": [100, 150, 200, 250, 300, 350, 400], "Co in a cycle": [1.3, 7.1, 150, 4800, 160000, 160000], "Si in a cycle": [0, 0, 14, 310, 9600, 320000, 310000], "Co from the precursor alone, with no sink for its carbon": [0, 7.1, 150, 4800, 160000, 160000], "Co from the precursor alone, if its residues can form solids, and its carbon graphite, with no barrier": [0, 7.1, 150, 4800, 160000, 160000], "C left in broken ligands by its first dose": [0, 0, 0, 0, 0, 0, 0], "at_75_°C_where_the_cycles_give_no_growth": {"most_limiting_step": "Co(CO)2* → Co(CO)* + CO*, in the dose and purge of SiH3Cl. Its barrier on the bare face is 0.35 eV. Made ten times faster both ways, it raises the growth a few cycles later from 8.3e-05 to 0.068, the most of 10 tried that pile up no residue. Over the last 20 of 200 more cycles the mean growth is 0.068 with that haste, and 8.3e-05 without."}}, "RPBE": {"outcomes": {"50 to 100 °C": "unlimited growth, off the film's composition", "125 to 150 °C": "unlimited growth, off the film's composition, with solid SiO2 favoured", "175 to 200 °C": "unlimited growth, off the film's composition", "225 to 525 °C": "unlimited growth, off the film's composition, with solid C favoured", "550 to 650 °C": "unlimited growth, off the film's composition"}, "°C": [100, 150, 200, 250, 300, 350, 400], "Co in a cycle": [42, 1800, 30000, 180000, 170000, 150000, 140000], "Si in a cycle": [83, 3500, 59000, 350000, 340000, 310000, 280000], "Co from the precursor alone, with no sink for its carbon": [42, 1800, 30000, 180000, 170000, 160000, 160000], "Co from the precursor alone, if its residues can form solids, and its carbon graphite, with no barrier": [42, 1800, 30000, 180000, 170000, 160000, 160000], "C left in broken ligands by its first dose": [0, 0, 0, 0, 0, 0, 0]}, "rev-vdW-DF2, if every adsorbate crowds every other": {"50 to 100 °C": "no growth of CoSi", "125 °C": "unlimited growth, off the film's composition", "150 to 650 °C": "no growth of CoSi"}, "rev-vdW-DF2, if a metal atom can join or leave the film with one halogen, as at a kink": {"50 to 75 °C": "no growth of CoSi", "100 °C": "self-limited growth, off the film's composition", "125 °C": "unlimited growth, off the film's composition, with solid SiO2 favoured", "150 °C": "unlimited growth, off the film's composition, with solid C favoured", "175 °C": "unlimited growth, off the film's composition, with solid SiC favoured", "200 to 650 °C": "unlimited growth, off the film's composition, with solid C favoured"}}, "one_simulated_cycle": {"about": "Cycle 100 of rev-vdW-DF2's simulation at 100 °C, on each nm². Only the largest amounts are given.", "doses": [{"dose": "Co2(CO)8", "gases_given_off_less_taken_up": {"CO(g)": 2.9, "Co2(CO)8(g)": -0.39, "Co(CO)4(g)": -0.11}, "left_after_its_purge": {"SiCl*": 10, "Co(CO)2*": 4.0}, "change_in_solids": {}}, {"dose": "SiH3Cl", "gases_given_off_less_taken_up": {"CO(g)": 0.65}, "left_after_its_purge": {"SiCl*": 10, "Co(CO)2*": 3.1, "CO*": 1.1}, "change_in_solids": {"Co(s)": 0.89}}]}, "simulated_window_up_to_400_°C": {"rev-vdW-DF2": "none", "r²SCAN+rVV10": "none", "optB88-vdW": "none", "RPBE": "none", "agreement": "No functional has one.", "rev-vdW-DF2, if every adsorbate crowds every other": "none", "rev-vdW-DF2, if a metal atom can join or leave the film with one halogen, as at a kink": "none", "self-limited growth, without the window's other conditions": {"rev-vdW-DF2": "100 °C", "r²SCAN+rVV10": "125 °C", "optB88-vdW": "100 °C", "RPBE": "none"}}}